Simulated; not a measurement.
{"formula": "MgIrCuZn", "space_group": "Pmmm", "property": "relaxed structure and formation energy", "method": {"name": "r²SCAN", "program": "our DFT code", "known_error": "On alloys and other crystals with few anions or none in our tests, it missed measured formation enthalpies by 0.05 eV per atom and volumes by 1.5% on average. Its competing phases and elements may have used any of our builds. Put on one zero, their energies agreed within 0.13 meV per atom in nine of ten, but about one magnetic run in fifty ended in another state."}, "notes": ["A learned potential took the relaxation's first steps, and DFT finished it. No distortion of lower symmetry was looked for, except any that an order of spins or orbitals brings, so the crystal may be unstable against one.", "The values with spin–orbit coupling rest on a further run, with no atom moved. All the others leave it out. In our tests on six compounds, our DFT code and VASP differed by 0.01 eV per atom on average in the coupling's effect on the formation energy.", "The hull is built from a list of measured and predicted phases of these elements, in the same method. Most of those were relaxed by a learned potential and then loosely by DFT, which in a few left the potential's cell as it was.", "In our tests the cohesive energies of 22 transition metals missed by 0.4 eV per atom on average, and a compound carries its elements' errors in proportion.", "The states at the Fermi level are averaged over about 0.1 eV.", "The formation energy is relative to hcp Mg, fcc Ir, fcc Cu and hcp Zn.", "Our list of phases has no other structure of this formula, so none was compared."], "values": {"formation_energy_eV_per_atom": -0.249, "energy_above_hull_meV_per_atom": 39, "cohesive_energy_eV_per_atom": 3.8, "band_gap_eV": 0.0, "states_at_fermi_level_per_eV_per_atom": 0.25, "unenhanced_sommerfeld_coefficient_mJ_per_K2_per_mol_of_atoms": 0.6, "density_g_per_cm3": 10.42, "volume_Å3_per_atom": 13.76, "magnetic_order": "none", "formation_energy_with_spin_orbit_eV_per_atom": -0.237, "band_gap_with_spin_orbit_eV": 0.0, "states_at_fermi_level_with_spin_orbit_per_eV_per_atom": 0.26, "dimensions_of_bonding": 3, "is_polar": false, "nearest_neighbours_Å": {"Ir–Zn": 2.64, "Mg–Cu": 2.64}, "neighbours": {"Mg": "4 Cu at 2.64 Å, 4 Ir at 2.68 Å and 4 Zn at 2.75 Å [cuboctahedron]", "Ir": "4 Zn at 2.64 Å, 4 Mg at 2.68 Å and 4 Cu at 2.75 Å [cuboctahedron]", "Cu": "4 Mg at 2.64 Å, 4 Zn at 2.68 Å and 4 Ir at 2.75 Å [cuboctahedron]", "Zn": "4 Ir at 2.64 Å, 4 Cu at 2.68 Å and 4 Mg at 2.75 Å [cuboctahedron]"}, "shortest_distances_of_other_pairs_Å": {"Mg–Mg": 3.63, "Ir–Ir": 3.63, "Cu–Cu": 3.63, "Zn–Zn": 3.63}, "lowest_mixture_of_other_formulas": [{"formula": "MgIrZn", "space_group": "Imma", "share_of_atoms": 0.75, "formation_energy_eV_per_atom": -0.384, "structure_is_by_analogy": true}, {"formula": "Cu", "share_of_atoms": 0.25}], "energy_above_that_mixture_meV_per_atom": 39}, "structure": {"cell": {"a": 3.631, "b": 3.845, "c": 3.941}, "sites": [["Mg", "1a", 0, 0, 0], ["Ir", "1d", 0.5, 0, 0.5], ["Cu", "1f", 0.5, 0.5, 0], ["Zn", "1g", 0, 0.5, 0.5]], "relaxed_in": "r²SCAN", "before_relaxation": {"source": "a calculated one from the Alexandria database", "space_group": "Pmmm", "cell": {"a": 3.696, "b": 3.871, "c": 3.985}, "sites": [["Mg", "1a", 0, 0, 0], ["Ir", "1d", 0.5, 0, 0.5], ["Cu", "1f", 0.5, 0.5, 0], ["Zn", "1g", 0, 0.5, 0.5]]}}, "notes_on_the_results": {"notes": ["No lower state came from starting with parallel or opposed spins.", "Its electrons could fill whole bands, but these overlap the next by at least 1.73 eV."]}, "run_times": {"relaxation_and_ground_state": ["The learned potential PET-MAD, first guess at the structure, which DFT may not use (4 atoms): 12 s on 4 vCPUs (AMD EPYC).", "Our DFT code, r²SCAN single point, 12 runs: from 7 s (4 atoms, 160 k-points, spin-polarised) to 17 s (8 atoms, 294 k-points, spin-polarised, light settings) on 4 vCPUs (AMD EPYC), summing to 2.1 min.", "Our DFT code, r²SCAN relaxation (4 atoms, 686 k-points, 5 steps): 13 s on 4 vCPUs (AMD EPYC).", "Our DFT code, r²SCAN relaxation (4 atoms, 3,744 k-points, 6 steps): 19 s on 16 vCPUs (AMD EPYC).", "Our DFT code, r²SCAN single point with band energies (4 atoms, 784 k-points, bands at 618 k-points): 13 s on 4 vCPUs (AMD EPYC).", "Our DFT code, r²SCAN single point with density of states (4 atoms, 2,662 k-points): 26 s on 4 vCPUs (AMD EPYC).", "Our DFT code, r²SCAN+SOC single point with density of states (4 atoms, 2,662 k-points): 22 s on 16 vCPUs (AMD EPYC).", "Together these used 24 vCPU-minutes."]}}